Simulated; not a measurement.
{"material": "NbRh on CdZnTe₂(110)", "family": "metallic compounds on III–V and II–VI semiconductors", "design": {"semiconductor": "CdZnTe2", "face": "(110)", "contact": "NbRh"}, "name": "NbRh on CdZnTe₂(110)", "semiconductor": "CdZnTe2", "semiconductor_face": "(110)", "contact": "NbRh", "contact_structure": "relaxed from COD 2310202", "contact_space_group": "P4/mmm", "spin": "none, so any magnetic order is left out", "terminating_element": null, "segregated_element": null, "method": "Periodic cells of alternating semiconductor and contact, each with two interfaces and its own orientation of the contact, which takes the strain. The learned potential PET-MAD chose each cell's endings and arrangement. Our DFT code then relaxed all but the semiconductor's middle in r²SCAN (PAW, 480 eV). A barrier joins r²SCAN's Fermi level to the bulk's HSE06 band edges through the electrostatic potential in that middle, with spin–orbit coupling in the valence edge. It and the interface energy are means of the cell's two interfaces. The interface energy is against the bulk semiconductor and the strained contact, whose strain energy is the learned potential's, at the chemical potentials given, which are in the middle of any range that is left free, and against the pure element for any added atoms. That with no reservoir has each cell at the potentials that favour it least, of those that the two crystals allow with the difference between the two mixed elements held as given. A relaxation has settled once its forces are under 0.12 eV/Å and the next step promises under 0.03 eV, or once they are under 0.35 eV/Å and two steps have gained under 0.03 eV.", "check_against_measurements": {"summary": "This method failed its comparison with measurements on such contacts. Against 47 published barriers of cleanly laid contacts on III–V crystals, nearly all pure metals and two on an antimony-covered face, it was 0.30 eV off (root mean square), and 0.19 eV too low on average. The difference between two contacts on one crystal was 0.22 eV off, which is worse than the 0.17 eV of predicting none, though the difference between two semiconductors under one metal did beat that. These compounds, the ordered alloys and interface energies are unchecked. So these values are this method's, and aren't known to be a real contact's.", "properties": {}}, "notes": ["every interface is clean and at 0 K; the search lets the outer 3 to 4 Å of each crystal mix, which for a reactive metal can take up most or all of the contact, as that may be only 11 Å thick", "the search is short and can miss the lowest arrangement, and the barriers have no image lowering or band bending", "the k-mesh is shifted to leave out the zone's centre, so states at a band's very edge aren't sampled; a negative barrier means that the Fermi level lies in the band, and its size is rough", "VASP supplied the band edges' small steps from the k-mesh to the true extrema, and the spin–orbit shift", "the two mixed elements' chemical potentials differ as the energies of formation of CdTe and ZnTe do, or as nearly as the contact allows", "CdZnTe₂ is an ordered crystal, which stands for the alloy with equal parts", "a parent compound's calculated gap is 0.2 to 0.4 eV too narrow, so this crystal's is probably narrower than the real alloy's", "the comparison with measurements above has no II–VI crystal; in a separate one, electron barriers on ZnS, ZnTe and CdTe were nearly 0.4 eV too low"], "caution": "Some of these results are doubtful; see the notes after them.", "electron_barrier_eV": 0.72, "hole_barrier_eV": 0.75, "hse06_band_gap_eV": 1.48, "interface_energy_J_per_m2": 0.89, "interface_energy_with_no_reservoir_J_per_m2": 1.37, "values_are": "means over the cells", "cells_without_a_result": 0, "barrier_standard_error_eV": 0.09, "barrier_standard_error_is": "from the difference between a cell's two interfaces", "chemical_potentials_against_the_elements_eV": {"Cd": -0.56, "Zn": -0.56, "Te": -0.56, "Nb": -0.45, "Rh": -0.45}, "cells": [{"contact_face": "(001)", "contact_strains_percent": [5.2, 0.1], "area_angstrom2": 85.5, "formula": "Cd21Nb30Rh40Te42Zn23", "electron_barrier_eV": 0.88, "hole_barrier_eV": 0.59, "interface_energy_J_per_m2": 0.78, "k_mesh": [4, 2, 1], "largest_force_eV_per_angstrom": 0.042, "relaxation_settled": true, "thickest_mixed_layer_angstrom": 0.0, "contact_atoms": 70, "contact_atoms_over_3.6_angstrom_from_the_semiconductors": 40, "structure_from_the_learned_potential": {"lattice_angstrom": [[0.0, 6.376, 0.0], [-13.403, 0.0, 0.0], [-4.627, 3.004, 43.891]], "species": ["Nb", "Nb", "Nb", "Nb", "Nb", "Nb", "Nb", "Nb", "Nb", "Nb", "Rh", "Rh", "Rh", "Rh", "Rh", "Rh", "Rh", "Rh", "Rh", "Rh", "Zn", "Zn", "Te", "Te", "Cd", "Cd", "Cd", "Te", "Te", "Te", "Te", "Zn", "Zn", "Te", "Te", "Cd", "Te", "Cd", "Cd", "Zn", "Te", "Zn", "Te", "Zn", "Te", "Te", "Cd", "Te", "Cd", "Te", "Cd", "Zn", "Te", "Zn", "Te", "Zn", "Te", "Te", "Cd", "Te", "Cd", "Te", "Cd", "Zn", "Te", "Zn", "Te", "Zn", "Te", "Te", "Cd", "Te", "Cd", "Te", "Cd", "Zn", "Te", "Zn", "Te", "Zn", "Te", "Te", "Cd", "Te", "Cd", "Te", "Cd", "Zn", "Zn", "Te", "Te", "Zn", "Te", "Cd", "Cd", "Te", "Te", "Te", "Te", "Cd", "Te", "Zn", "Te", "Zn", "Zn", "Zn", "Rh", "Rh", "Rh", "Rh", "Rh", "Rh", "Rh", "Rh", "Rh", "Rh", "Nb", "Nb", "Nb", "Nb", "Nb", "Nb", "Nb", "Nb", "Nb", "Nb", "Rh", "Rh", "Rh", "Rh", "Rh", "Rh", "Rh", "Rh", "Rh", "Rh", "Nb", "Nb", "Nb", "Nb", "Nb", "Nb", "Nb", "Nb", "Nb", "Nb", "Rh", "Rh", "Rh", "Rh", "Rh", "Rh", "Rh", "Rh", "Rh", "Rh"], "cartesian_positions_angstrom": [[-8.26, 6.302, -18.32], [-0.583, 3.811, -18.346], [-9.86, 2.389, -18.235], [-4.241, 5.025, -18.276], [-12.69, 1.267, -18.281], [-6.875, 3.718, -18.197], [-11.29, 5.104, -18.254], [-3.002, 2.478, -18.261], [-1.776, 6.332, -18.265], [-5.536, 1.176, -18.167], [-9.093, 4.394, -16.781], [-7.796, 1.796, -16.589], [-11.874, 3.162, -16.593], [-10.446, 0.522, -16.567], [-4.958, 3.168, -16.441], [-13.159, 5.688, -16.447], [-3.686, 0.542, -16.361], [-1.026, 1.935, -16.366], [-6.374, 5.659, -16.407], [-2.338, 4.426, -16.295], [-12.347, 1.121, -14.894], [-1.581, 0.07, -14.746], [-8.54, 6.099, -14.824], [-0.176, 3.858, -14.584], [-9.847, 2.747, -14.731], [-6.906, 3.292, -14.524], [-3.18, 2.476, -14.452], [-4.472, 5.201, -14.466], [-11.08, 1.648, -12.436], [-2.158, 1.231, -12.195], [-6.627, 1.701, -12.163], [-8.88, 0.305, -12.019], [-4.495, 0.126, -11.948], [0.001, 5.071, -10.212], [-8.977, 4.956, -10.05], [-2.038, 3.22, -10.016], [-4.425, 4.852, -9.943], [-11.319, 3.279, -10.041], [-6.732, 3.303, -9.836], [-8.983, 0.024, -7.796], [-11.198, 1.488, -7.853], [-4.427, 0.023, -7.781], [-6.71, 1.425, -7.776], [-13.398, -0.095, -7.879], [-2.203, 1.462, -7.817], [-8.936, 4.912, -5.585], [-11.169, 3.188, -5.585], [-4.468, 4.912, -5.585], [-6.702, 3.188, -5.585], [-13.403, 4.912, -5.585], [-2.234, 3.188, -5.585], [-8.936, 0.0, -3.351], [-11.169, 1.464, -3.351], [-4.468, 0.0, -3.351], [-6.702, 1.464, -3.351], [-13.403, 0.0, -3.351], [-2.234, 1.464, -3.351], [-8.936, 4.912, -1.117], [-11.169, 3.188, -1.117], [-4.468, 4.912, -1.117], [-6.702, 3.188, -1.117], [-13.403, 4.912, -1.117], [-2.234, 3.188, -1.117], [-8.936, 0.0, 1.117], [-11.169, 1.464, 1.117], [-4.468, 0.0, 1.117], [-6.702, 1.464, 1.117], [-13.403, 0.0, 1.117], [-2.234, 1.464, 1.117], [-8.936, 4.912, 3.351], [-11.169, 3.188, 3.351], [-4.468, 4.912, 3.351], [-6.702, 3.188, 3.351], [-13.403, 4.912, 3.351], [-2.234, 3.188, 3.351], [-8.936, 0.0, 5.585], [-11.169, 1.464, 5.585], [-4.468, 0.0, 5.585], [-6.702, 1.464, 5.585], [-13.403, 0.0, 5.585], [-2.234, 1.464, 5.585], [-9.016, 4.919, 7.832], [-11.2, 3.05, 7.946], [-4.455, 4.855, 7.752], [-6.774, 3.241, 7.762], [-13.324, 4.959, 7.852], [-2.116, 3.242, 7.758], [-4.421, 0.132, 9.794], [-9.167, 0.097, 10.003], [-2.153, 1.428, 9.927], [-6.748, 1.408, 9.939], [-13.22, 6.374, 10.164], [-11.195, 1.662, 10.375], [-6.717, 3.517, 11.679], [-2.181, 3.434, 11.809], [-4.456, 5.16, 12.121], [-8.931, 5.055, 12.342], [-13.234, 4.754, 12.334], [-2.249, 1.722, 14.368], [-10.496, 3.959, 14.531], [-6.534, 2.822, 14.548], [-5.073, 0.236, 14.643], [-11.579, 0.724, 14.697], [-0.933, 5.396, 14.664], [-7.804, 5.618, 14.75], [-3.644, 4.302, 14.692], [-4.355, 2.276, 16.148], [-2.974, 6.2, 16.177], [-5.704, 4.782, 16.227], [-0.359, 1.075, 16.258], [-1.721, 3.551, 16.262], [-6.974, 0.998, 16.358], [-12.399, 4.907, 16.4], [-8.303, 3.561, 16.464], [-9.734, 6.164, 16.404], [-11.068, 2.328, 16.695], [-3.681, 4.24, 18.103], [-4.932, 0.371, 18.138], [-1.21, 5.559, 18.089], [-13.278, 3.017, 18.081], [-8.898, 1.578, 18.108], [-7.456, 5.431, 18.157], [-2.486, 1.688, 18.175], [-6.137, 2.908, 18.202], [-11.933, 0.367, 18.158], [-10.304, 4.341, 18.116], [-0.349, 1.056, 19.981], [-12.433, 4.85, 19.918], [-11.064, 2.329, 19.772], [-2.984, 6.147, 20.102], [-1.664, 3.604, 20.038], [-7.017, 1.014, 20.06], [-5.644, 4.859, 20.153], [-4.315, 2.324, 20.162], [-9.717, 6.14, 19.916], [-8.369, 3.558, 19.931], [-0.86, 5.512, 21.946], [-13.003, 2.936, 21.901], [-11.746, 0.405, 21.874], [-3.523, 4.225, 21.92], [-2.159, 1.66, 21.961], [-7.858, 5.482, 21.842], [-6.451, 2.94, 21.857], [-4.969, 0.402, 21.891], [-10.488, 4.2, 21.829], [-9.201, 1.676, 21.803], [-0.306, 1.0, 23.985], [-12.333, 4.866, 23.875], [-11.003, 2.296, 23.803], [-2.998, 6.146, 23.793], [-1.657, 3.574, 23.849], [-7.054, 1.022, 23.608], [-5.714, 4.849, 23.597], [-4.356, 2.326, 23.662], [-9.702, 6.116, 23.755], [-8.389, 3.567, 23.694]]}, "structure_relaxed_in_r2scan": {"lattice_angstrom": [[0.0, 6.376, 0.0], [-13.403, 0.0, 0.0], [-4.618, 2.982, 43.925]], "species": ["Nb", "Nb", "Nb", "Nb", "Nb", "Nb", "Nb", "Nb", "Nb", "Nb", "Rh", "Rh", "Rh", "Rh", "Rh", "Rh", "Rh", "Rh", "Rh", "Rh", "Zn", "Zn", "Te", "Te", "Cd", "Cd", "Cd", "Te", "Te", "Te", "Te", "Zn", "Zn", "Te", "Te", "Cd", "Te", "Cd", "Cd", "Zn", "Te", "Zn", "Te", "Zn", "Te", "Te", "Cd", "Te", "Cd", "Te", "Cd", "Zn", "Te", "Zn", "Te", "Zn", "Te", "Te", "Cd", "Te", "Cd", "Te", "Cd", "Zn", "Te", "Zn", "Te", "Zn", "Te", "Te", "Cd", "Te", "Cd", "Te", "Cd", "Zn", "Te", "Zn", "Te", "Zn", "Te", "Te", "Cd", "Te", "Cd", "Te", "Cd", "Zn", "Zn", "Te", "Te", "Zn", "Te", "Cd", "Cd", "Te", "Te", "Te", "Te", "Cd", "Te", "Zn", "Te", "Zn", "Zn", "Zn", "Rh", "Rh", "Rh", "Rh", "Rh", "Rh", "Rh", "Rh", "Rh", "Rh", "Nb", "Nb", "Nb", "Nb", "Nb", "Nb", "Nb", "Nb", "Nb", "Nb", "Rh", "Rh", "Rh", "Rh", "Rh", "Rh", "Rh", "Rh", "Rh", "Rh", "Nb", "Nb", "Nb", "Nb", "Nb", "Nb", "Nb", "Nb", "Nb", "Nb", "Rh", "Rh", "Rh", "Rh", "Rh", "Rh", "Rh", "Rh", "Rh", "Rh"], "cartesian_positions_angstrom": [[-8.224, 6.273, -18.345], [-0.6, 3.785, -18.378], [-9.818, 2.474, -18.26], [-4.252, 5.066, -18.335], [-12.697, 1.264, -18.314], [-6.826, 3.76, -18.18], [-11.311, 5.114, -18.268], [-3.046, 2.488, -18.275], [-1.802, 6.343, -18.267], [-5.548, 1.251, -18.174], [-9.099, 4.432, -16.754], [-7.838, 1.817, -16.653], [-11.892, 3.17, -16.632], [-10.428, 0.556, -16.656], [-4.958, 3.232, -16.405], [-13.16, 5.67, -16.499], [-3.719, 0.548, -16.4], [-1.017, 1.928, -16.414], [-6.37, 5.692, -16.388], [-2.36, 4.433, -16.352], [-12.301, 1.089, -14.943], [-1.59, 0.074, -14.794], [-8.553, 6.22, -14.873], [-0.192, 3.839, -14.649], [-9.918, 2.813, -14.716], [-6.987, 3.29, -14.567], [-3.174, 2.468, -14.471], [-4.471, 5.227, -14.504], [-11.108, 1.598, -12.431], [-2.155, 1.217, -12.216], [-6.608, 1.715, -12.166], [-8.86, 0.352, -12.004], [-4.494, 0.12, -11.941], [0.01, 5.052, -10.211], [-8.973, 4.956, -10.063], [-2.046, 3.214, -10.039], [-4.421, 4.846, -9.926], [-11.305, 3.262, -10.063], [-6.732, 3.304, -9.835], [-8.986, 0.023, -7.802], [-11.196, 1.486, -7.858], [-4.418, 0.033, -7.777], [-6.709, 1.426, -7.775], [-13.395, -0.109, -7.886], [-2.193, 1.465, -7.825], [-8.936, 4.912, -5.585], [-11.169, 3.188, -5.585], [-4.468, 4.912, -5.585], [-6.702, 3.188, -5.585], [-13.403, 4.912, -5.585], [-2.234, 3.188, -5.585], [-8.936, 0.0, -3.351], [-11.169, 1.464, -3.351], [-4.468, 0.0, -3.351], [-6.702, 1.464, -3.351], [-13.403, 0.0, -3.351], [-2.234, 1.464, -3.351], [-8.936, 4.912, -1.117], [-11.169, 3.188, -1.117], [-4.468, 4.912, -1.117], [-6.702, 3.188, -1.117], [-13.403, 4.912, -1.117], [-2.234, 3.188, -1.117], [-8.936, 0.0, 1.117], [-11.169, 1.464, 1.117], [-4.468, 0.0, 1.117], [-6.702, 1.464, 1.117], [-13.403, 0.0, 1.117], [-2.234, 1.464, 1.117], [-8.936, 4.912, 3.351], [-11.169, 3.188, 3.351], [-4.468, 4.912, 3.351], [-6.702, 3.188, 3.351], [-13.403, 4.912, 3.351], [-2.234, 3.188, 3.351], [-8.936, 0.0, 5.585], [-11.169, 1.464, 5.585], [-4.468, 0.0, 5.585], [-6.702, 1.464, 5.585], [-13.403, 0.0, 5.585], [-2.234, 1.464, 5.585], [-9.021, 4.915, 7.834], [-11.213, 3.048, 7.944], [-4.471, 4.856, 7.753], [-6.784, 3.23, 7.772], [-13.329, 4.959, 7.856], [-2.13, 3.254, 7.752], [-4.432, 0.129, 9.796], [-9.17, 0.11, 9.99], [-2.163, 1.418, 9.904], [-6.753, 1.411, 9.954], [-13.227, 6.374, 10.178], [-11.203, 1.662, 10.371], [-6.718, 3.516, 11.708], [-2.214, 3.408, 11.793], [-4.455, 5.152, 12.139], [-8.919, 5.077, 12.347], [-13.266, 4.72, 12.304], [-2.258, 1.708, 14.408], [-10.42, 3.916, 14.546], [-6.53, 2.818, 14.576], [-5.076, 0.235, 14.722], [-11.583, 0.654, 14.721], [-0.902, 5.333, 14.66], [-7.816, 5.648, 14.754], [-3.66, 4.318, 14.737], [-4.342, 2.281, 16.202], [-2.947, 6.207, 16.208], [-5.737, 4.762, 16.277], [-0.358, 1.058, 16.261], [-1.704, 3.53, 16.273], [-6.991, 1.024, 16.392], [-12.327, 4.923, 16.4], [-8.282, 3.549, 16.492], [-9.726, 6.169, 16.434], [-11.033, 2.3, 16.685], [-3.652, 4.242, 18.102], [-4.946, 0.364, 18.12], [-1.152, 5.506, 18.085], [-13.258, 2.985, 18.08], [-8.882, 1.571, 18.132], [-7.458, 5.444, 18.208], [-2.474, 1.665, 18.207], [-6.156, 2.935, 18.259], [-11.931, 0.382, 18.184], [-10.298, 4.31, 18.103], [-0.358, 1.034, 20.004], [-12.422, 4.843, 19.942], [-11.06, 2.322, 19.814], [-2.968, 6.139, 20.098], [-1.654, 3.58, 20.059], [-6.996, 1.013, 20.145], [-5.642, 4.847, 20.202], [-4.297, 2.323, 20.155], [-9.745, 6.121, 19.924], [-8.349, 3.563, 19.961], [-0.872, 5.501, 21.964], [-13.012, 2.946, 21.94], [-11.767, 0.394, 21.862], [-3.464, 4.214, 21.95], [-2.153, 1.668, 21.969], [-7.874, 5.484, 21.846], [-6.422, 2.948, 21.874], [-4.899, 0.375, 21.914], [-10.498, 4.199, 21.839], [-9.212, 1.679, 21.832], [-0.291, 1.011, 23.95], [-12.332, 4.868, 23.901], [-10.987, 2.302, 23.797], [-3.015, 6.126, 23.84], [-1.621, 3.578, 23.935], [-7.047, 1.011, 23.613], [-5.704, 4.855, 23.591], [-4.369, 2.315, 23.66], [-9.699, 6.13, 23.736], [-8.384, 3.563, 23.67]]}}, {"contact_face": "(001)", "contact_strains_percent": [4.3, -3.8], "area_angstrom2": 114.0, "formula": "Cd24Nb42Rh56Te53Zn29", "electron_barrier_eV": 0.75, "hole_barrier_eV": 0.72, "interface_energy_J_per_m2": 0.99, "depth_of_the_deepest_atom_whose_bonding_differs_from_the_bulks_angstrom": 4.3, "k_mesh": [4, 2, 1], "largest_force_eV_per_angstrom": 0.078, "relaxation_settled": true, "thickest_mixed_layer_angstrom": 0.0, "contact_atoms": 98, "contact_atoms_over_3.6_angstrom_from_the_semiconductors": 60, "structure_from_the_learned_potential": {"lattice_angstrom": [[4.468, 6.376, 0.0], [-13.403, 6.376, 0.0], [-3.494, 2.285, 41.905]], "species": ["Nb", "Nb", "Nb", "Nb", "Nb", "Nb", "Nb", "Nb", "Nb", "Nb", "Nb", "Nb", "Nb", "Nb", "Rh", "Rh", "Rh", "Rh", "Rh", "Rh", "Rh", "Rh", "Rh", "Rh", "Rh", "Rh", "Rh", "Rh", "Zn", "Zn", "Zn", "Zn", "Zn", "Te", "Te", "Te", "Te", "Cd", "Te", "Te", "Te", "Te", "Cd", "Cd", "Cd", "Zn", "Te", "Zn", "Te", "Zn", "Te", "Zn", "Te", "Te", "Cd", "Te", "Cd", "Te", "Cd", "Te", "Cd", "Zn", "Te", "Zn", "Te", "Zn", "Te", "Zn", "Te", "Te", "Cd", "Te", "Cd", "Te", "Cd", "Te", "Cd", "Zn", "Te", "Zn", "Te", "Zn", "Te", "Zn", "Te", "Te", "Cd", "Te", "Cd", "Te", "Cd", "Te", "Cd", "Zn", "Te", "Zn", "Te", "Zn", "Te", "Zn", "Te", "Te", "Cd", "Te", "Cd", "Te", "Cd", "Te", "Cd", "Zn", "Zn", "Te", "Zn", "Te", "Te", "Zn", "Te", "Cd", "Cd", "Te", "Te", "Te", "Cd", "Te", "Cd", "Te", "Te", "Te", "Te", "Zn", "Te", "Zn", "Zn", "Zn", "Rh", "Rh", "Rh", "Rh", "Rh", "Rh", "Rh", "Rh", "Rh", "Rh", "Rh", "Rh", "Rh", "Rh", "Nb", "Nb", "Nb", "Nb", "Nb", "Nb", "Nb", "Nb", "Nb", "Nb", "Nb", "Nb", "Nb", "Nb", "Rh", "Rh", "Rh", "Rh", "Rh", "Rh", "Rh", "Rh", "Rh", "Rh", "Rh", "Rh", "Rh", "Rh", "Nb", "Nb", "Nb", "Nb", "Nb", "Nb", "Nb", "Nb", "Nb", "Nb", "Nb", "Nb", "Nb", "Nb", "Rh", "Rh", "Rh", "Rh", "Rh", "Rh", "Rh", "Rh", "Rh", "Rh", "Rh", "Rh", "Rh", "Rh"], "cartesian_positions_angstrom": [[1.731, 6.789, -16.146], [-3.918, 6.201, -16.122], [-1.84, 9.171, -16.107], [-3.457, 3.279, -16.09], [-9.77, 5.145, -16.056], [-0.294, 3.97, -16.02], [-7.428, 8.394, -16.052], [-10.151, 7.941, -16.025], [0.355, 0.962, -15.999], [-6.875, 5.63, -15.989], [-1.084, 6.633, -16.019], [-4.634, 8.843, -16.005], [2.611, 4.202, -15.959], [-8.088, 10.968, -15.994], [-1.572, 2.161, -14.624], [-5.085, 4.474, -14.358], [-2.266, 4.872, -14.355], [-7.945, 4.009, -14.18], [-11.349, 6.306, -14.194], [0.714, 5.419, -14.139], [-5.664, 7.173, -14.19], [-8.524, 6.747, -14.119], [1.367, 2.629, -14.186], [3.573, 5.899, -14.145], [-6.372, 9.947, -14.074], [-2.811, 7.606, -14.094], [0.081, 8.146, -14.079], [-9.166, 9.403, -13.887], [-0.565, 3.641, -12.806], [-3.984, 5.947, -12.577], [-9.577, 5.071, -12.491], [-1.178, 6.334, -12.535], [-8.059, 11.286, -12.483], [-6.218, 2.983, -12.504], [-7.126, 8.17, -12.319], [-2.371, 1.252, -12.333], [-10.685, 7.848, -12.223], [2.33, 4.446, -12.04], [-0.121, 5.117, -10.278], [-9.039, 11.297, -9.985], [-4.342, 5.1, -9.984], [-9.06, 4.876, -9.878], [-2.232, 3.204, -9.991], [-6.867, 9.581, -9.702], [-6.646, 3.523, -9.673], [-9.187, 6.5, -7.703], [-6.758, 7.711, -7.71], [-4.42, 6.455, -7.724], [-2.167, 7.856, -7.812], [-13.253, 6.487, -7.754], [-11.212, 8.087, -8.003], [0.045, 6.352, -7.81], [-2.208, 1.444, -7.836], [-8.936, 4.912, -5.585], [-6.702, 9.564, -5.585], [-4.468, 4.912, -5.585], [-6.702, 3.188, -5.585], [-8.936, 11.288, -5.585], [2.234, 3.188, -5.585], [0.0, 4.912, -5.585], [-2.234, 3.188, -5.585], [-8.936, 6.376, -3.351], [-6.702, 7.841, -3.351], [-4.468, 6.376, -3.351], [-2.234, 7.841, -3.351], [-13.403, 6.376, -3.351], [-11.169, 7.841, -3.351], [0.0, 6.376, -3.351], [-2.234, 1.464, -3.351], [-8.936, 4.912, -1.117], [-6.702, 9.564, -1.117], [-4.468, 4.912, -1.117], [-6.702, 3.188, -1.117], [-8.936, 11.288, -1.117], [2.234, 3.188, -1.117], [0.0, 4.912, -1.117], [-2.234, 3.188, -1.117], [-8.936, 6.376, 1.117], [-6.702, 7.841, 1.117], [-4.468, 6.376, 1.117], [-2.234, 7.841, 1.117], [-13.403, 6.376, 1.117], [-11.169, 7.841, 1.117], [0.0, 6.376, 1.117], [-2.234, 1.464, 1.117], [-8.936, 4.912, 3.351], [-6.702, 9.564, 3.351], [-4.468, 4.912, 3.351], [-6.702, 3.188, 3.351], [-8.936, 11.288, 3.351], [2.234, 3.188, 3.351], [0.0, 4.912, 3.351], [-2.234, 3.188, 3.351], [-8.936, 6.376, 5.585], [-6.702, 7.841, 5.585], [-4.468, 6.376, 5.585], [-2.234, 7.841, 5.585], [-13.403, 6.376, 5.585], [-11.169, 7.841, 5.585], [0.0, 6.376, 5.585], [-2.234, 1.464, 5.585], [-8.944, 4.93, 7.798], [-6.727, 9.619, 7.755], [-4.394, 4.894, 7.778], [-6.674, 3.244, 7.76], [-8.983, 11.272, 7.801], [2.204, 3.088, 7.92], [-0.001, 4.9, 7.85], [-2.182, 3.121, 7.864], [-9.152, 6.592, 9.863], [-4.356, 6.491, 9.875], [-6.689, 7.753, 9.9], [-13.282, 6.383, 10.019], [-2.219, 1.344, 10.083], [-2.125, 7.897, 10.017], [0.023, 6.25, 10.156], [-11.267, 8.027, 10.322], [-6.634, 3.654, 11.784], [-6.66, 9.708, 11.813], [-8.987, 5.119, 12.084], [-9.09, 11.009, 12.105], [-4.227, 5.069, 12.12], [-2.176, 3.072, 12.251], [-0.069, 4.912, 12.515], [2.362, 4.032, 14.284], [-4.586, 8.69, 14.455], [1.79, 7.296, 14.473], [-7.775, 8.046, 14.552], [0.6, 1.39, 14.531], [-8.032, 11.173, 14.584], [-5.934, 3.135, 14.636], [-1.151, 6.176, 14.664], [-9.62, 5.435, 14.713], [-3.907, 5.71, 14.761], [-6.304, 9.918, 16.032], [-2.797, 7.635, 16.067], [3.543, 5.93, 16.092], [-7.9, 4.017, 16.235], [-5.731, 7.159, 16.267], [0.076, 8.149, 16.232], [-9.182, 9.476, 16.299], [-11.406, 6.367, 16.302], [0.742, 5.382, 16.297], [-1.418, 2.287, 16.339], [-2.207, 4.916, 16.583], [1.385, 2.709, 16.59], [-8.544, 6.734, 16.637], [-5.073, 4.482, 16.668], [-8.079, 11.111, 18.108], [-4.563, 8.816, 18.136], [-0.924, 6.609, 18.182], [1.822, 6.977, 18.182], [-9.813, 4.961, 18.175], [-7.286, 8.52, 18.186], [2.612, 4.461, 18.197], [-1.848, 9.089, 18.235], [0.099, 0.975, 18.182], [-3.818, 6.246, 18.209], [-3.335, 3.204, 18.228], [-10.3, 7.921, 18.192], [-0.319, 3.901, 18.246], [-6.855, 5.562, 18.259], [-6.318, 9.945, 20.219], [-8.563, 6.764, 19.953], [-11.426, 6.308, 20.057], [3.599, 5.87, 20.208], [-9.166, 9.508, 20.061], [1.368, 2.673, 19.98], [-1.52, 2.223, 20.079], [0.061, 8.127, 20.197], [0.738, 5.416, 20.18], [-2.173, 4.94, 20.025], [-5.033, 4.481, 19.97], [-7.935, 4.014, 20.159], [-2.804, 7.666, 20.236], [-5.675, 7.207, 20.068], [-8.074, 11.098, 22.031], [-10.303, 7.904, 21.985], [0.296, 1.145, 22.012], [1.866, 7.05, 22.042], [2.435, 4.178, 22.016], [-0.436, 3.768, 22.02], [-3.246, 3.407, 22.056], [-1.586, 9.379, 22.056], [-1.101, 6.475, 22.043], [-4.0, 5.963, 22.05], [-6.767, 5.649, 22.033], [-9.62, 5.27, 22.003], [-4.592, 8.747, 22.032], [-7.511, 8.263, 22.006], [-6.321, 9.953, 23.833], [-8.582, 6.772, 24.014], [-11.44, 6.318, 23.937], [3.575, 5.852, 23.876], [-9.194, 9.494, 23.941], [1.363, 2.659, 23.98], [-1.51, 2.212, 23.98], [0.098, 8.114, 23.942], [0.724, 5.403, 23.875], [-2.142, 4.946, 24.046], [-5.002, 4.489, 24.174], [-7.93, 4.011, 23.878], [-2.804, 7.658, 23.856], [-5.678, 7.208, 24.025]]}, "structure_relaxed_in_r2scan": {"lattice_angstrom": [[4.468, 6.376, 0.0], [-13.403, 6.376, 0.0], [-3.488, 2.299, 41.897]], "species": ["Nb", "Nb", "Nb", "Nb", "Nb", "Nb", "Nb", "Nb", "Nb", "Nb", "Nb", "Nb", "Nb", "Nb", "Rh", "Rh", "Rh", "Rh", "Rh", "Rh", "Rh", "Rh", "Rh", "Rh", "Rh", "Rh", "Rh", "Rh", "Zn", "Zn", "Zn", "Zn", "Zn", "Te", "Te", "Te", "Te", "Cd", "Te", "Te", "Te", "Te", "Cd", "Cd", "Cd", "Zn", "Te", "Zn", "Te", "Zn", "Te", "Zn", "Te", "Te", "Cd", "Te", "Cd", "Te", "Cd", "Te", "Cd", "Zn", "Te", "Zn", "Te", "Zn", "Te", "Zn", "Te", "Te", "Cd", "Te", "Cd", "Te", "Cd", "Te", "Cd", "Zn", "Te", "Zn", "Te", "Zn", "Te", "Zn", "Te", "Te", "Cd", "Te", "Cd", "Te", "Cd", "Te", "Cd", "Zn", "Te", "Zn", "Te", "Zn", "Te", "Zn", "Te", "Te", "Cd", "Te", "Cd", "Te", "Cd", "Te", "Cd", "Zn", "Zn", "Te", "Zn", "Te", "Te", "Zn", "Te", "Cd", "Cd", "Te", "Te", "Te", "Cd", "Te", "Cd", "Te", "Te", "Te", "Te", "Zn", "Te", "Zn", "Zn", "Zn", "Rh", "Rh", "Rh", "Rh", "Rh", "Rh", "Rh", "Rh", "Rh", "Rh", "Rh", "Rh", "Rh", "Rh", "Nb", "Nb", "Nb", "Nb", "Nb", "Nb", "Nb", "Nb", "Nb", "Nb", "Nb", "Nb", "Nb", "Nb", "Rh", "Rh", "Rh", "Rh", "Rh", "Rh", "Rh", "Rh", "Rh", "Rh", "Rh", "Rh", "Rh", "Rh", "Nb", "Nb", "Nb", "Nb", "Nb", "Nb", "Nb", "Nb", "Nb", "Nb", "Nb", "Nb", "Nb", "Nb", "Rh", "Rh", "Rh", "Rh", "Rh", "Rh", "Rh", "Rh", "Rh", "Rh", "Rh", "Rh", "Rh", "Rh"], "cartesian_positions_angstrom": [[1.746, 6.789, -16.151], [-3.89, 6.178, -16.124], [-1.856, 9.14, -16.083], [-3.432, 3.278, -16.083], [-9.79, 5.127, -16.039], [-0.311, 3.972, -16.014], [-7.398, 8.391, -16.061], [-10.155, 7.951, -16.009], [0.32, 0.951, -15.976], [-6.85, 5.625, -15.979], [-1.068, 6.619, -16.006], [-4.651, 8.813, -15.971], [2.574, 4.234, -15.941], [-8.117, 10.963, -15.956], [-1.583, 2.164, -14.599], [-5.083, 4.473, -14.38], [-2.24, 4.882, -14.339], [-7.918, 4.017, -14.209], [-11.38, 6.323, -14.19], [0.717, 5.438, -14.141], [-5.684, 7.174, -14.189], [-8.532, 6.732, -14.172], [1.359, 2.634, -14.19], [3.529, 5.906, -14.127], [-6.368, 9.946, -14.082], [-2.822, 7.598, -14.105], [0.075, 8.142, -14.087], [-9.185, 9.381, -13.893], [-0.56, 3.643, -12.793], [-4.0, 5.933, -12.566], [-9.566, 5.072, -12.499], [-1.183, 6.336, -12.516], [-8.082, 11.295, -12.482], [-6.22, 2.982, -12.526], [-7.16, 8.175, -12.342], [-2.399, 1.24, -12.339], [-10.73, 7.857, -12.224], [2.328, 4.435, -12.026], [-0.103, 5.11, -10.261], [-9.02, 11.287, -9.966], [-4.322, 5.095, -9.994], [-9.068, 4.88, -9.884], [-2.211, 3.189, -10.023], [-6.851, 9.572, -9.693], [-6.642, 3.549, -9.678], [-9.196, 6.501, -7.711], [-6.754, 7.698, -7.705], [-4.405, 6.452, -7.732], [-2.157, 7.865, -7.818], [-13.227, 6.488, -7.763], [-11.204, 8.106, -8.009], [0.062, 6.366, -7.807], [-2.189, 1.451, -7.834], [-8.936, 4.912, -5.585], [-6.702, 9.564, -5.585], [-4.468, 4.912, -5.585], [-6.702, 3.188, -5.585], [-8.936, 11.288, -5.585], [2.234, 3.188, -5.585], [0.0, 4.912, -5.585], [-2.234, 3.188, -5.585], [-8.936, 6.376, -3.351], [-6.702, 7.841, -3.351], [-4.468, 6.376, -3.351], [-2.234, 7.841, -3.351], [-13.403, 6.376, -3.351], [-11.169, 7.841, -3.351], [0.0, 6.376, -3.351], [-2.234, 1.464, -3.351], [-8.936, 4.912, -1.117], [-6.702, 9.564, -1.117], [-4.468, 4.912, -1.117], [-6.702, 3.188, -1.117], [-8.936, 11.288, -1.117], [2.234, 3.188, -1.117], [0.0, 4.912, -1.117], [-2.234, 3.188, -1.117], [-8.936, 6.376, 1.117], [-6.702, 7.841, 1.117], [-4.468, 6.376, 1.117], [-2.234, 7.841, 1.117], [-13.403, 6.376, 1.117], [-11.169, 7.841, 1.117], [0.0, 6.376, 1.117], [-2.234, 1.464, 1.117], [-8.936, 4.912, 3.351], [-6.702, 9.564, 3.351], [-4.468, 4.912, 3.351], [-6.702, 3.188, 3.351], [-8.936, 11.288, 3.351], [2.234, 3.188, 3.351], [0.0, 4.912, 3.351], [-2.234, 3.188, 3.351], [-8.936, 6.376, 5.585], [-6.702, 7.841, 5.585], [-4.468, 6.376, 5.585], [-2.234, 7.841, 5.585], [-13.403, 6.376, 5.585], [-11.169, 7.841, 5.585], [0.0, 6.376, 5.585], [-2.234, 1.464, 5.585], [-8.944, 4.937, 7.802], [-6.726, 9.616, 7.765], [-4.395, 4.896, 7.775], [-6.676, 3.245, 7.765], [-8.978, 11.275, 7.804], [2.204, 3.095, 7.919], [0.001, 4.905, 7.85], [-2.184, 3.122, 7.869], [-9.156, 6.611, 9.866], [-4.336, 6.484, 9.883], [-6.673, 7.75, 9.905], [-13.267, 6.376, 10.034], [-2.21, 1.347, 10.078], [-2.123, 7.915, 10.024], [0.029, 6.265, 10.159], [-11.27, 8.038, 10.31], [-6.655, 3.676, 11.796], [-6.65, 9.72, 11.804], [-9.002, 5.15, 12.091], [-9.079, 11.002, 12.098], [-4.226, 5.049, 12.115], [-2.165, 3.061, 12.269], [-0.07, 4.907, 12.498], [2.355, 4.028, 14.286], [-4.586, 8.661, 14.458], [1.782, 7.283, 14.472], [-7.756, 8.041, 14.588], [0.572, 1.343, 14.566], [-8.054, 11.148, 14.613], [-5.957, 3.108, 14.637], [-1.134, 6.193, 14.64], [-9.622, 5.418, 14.714], [-3.894, 5.73, 14.716], [-6.296, 9.888, 16.064], [-2.801, 7.644, 16.1], [3.502, 5.941, 16.084], [-7.888, 4.02, 16.267], [-5.74, 7.149, 16.264], [0.092, 8.166, 16.245], [-9.207, 9.444, 16.314], [-11.388, 6.381, 16.306], [0.727, 5.386, 16.324], [-1.484, 2.283, 16.342], [-2.191, 4.914, 16.534], [1.374, 2.73, 16.562], [-8.559, 6.721, 16.644], [-5.049, 4.489, 16.608], [-8.084, 11.104, 18.069], [-4.55, 8.775, 18.115], [-0.928, 6.612, 18.164], [1.794, 6.984, 18.183], [-9.808, 4.949, 18.197], [-7.296, 8.5, 18.186], [2.606, 4.461, 18.213], [-1.839, 9.112, 18.221], [0.081, 0.976, 18.137], [-3.789, 6.196, 18.234], [-3.349, 3.231, 18.247], [-10.324, 7.926, 18.197], [-0.336, 3.89, 18.251], [-6.809, 5.562, 18.257], [-6.329, 9.939, 20.215], [-8.561, 6.755, 19.938], [-11.441, 6.292, 20.05], [3.609, 5.87, 20.181], [-9.15, 9.511, 20.074], [1.355, 2.668, 19.972], [-1.519, 2.213, 20.069], [0.054, 8.121, 20.215], [0.739, 5.414, 20.155], [-2.152, 4.955, 20.06], [-5.042, 4.456, 20.026], [-7.946, 4.009, 20.126], [-2.79, 7.676, 20.241], [-5.667, 7.215, 20.071], [-8.081, 11.112, 22.032], [-10.32, 7.908, 22.001], [0.303, 1.178, 22.001], [1.886, 7.051, 22.03], [2.414, 4.161, 22.008], [-0.416, 3.759, 22.041], [-3.2, 3.405, 22.062], [-1.594, 9.399, 22.074], [-1.079, 6.449, 22.053], [-4.008, 5.941, 22.046], [-6.778, 5.657, 22.03], [-9.608, 5.304, 21.992], [-4.596, 8.748, 22.026], [-7.534, 8.22, 21.998], [-6.315, 9.953, 23.816], [-8.591, 6.754, 24.008], [-11.453, 6.304, 23.952], [3.564, 5.862, 23.889], [-9.184, 9.498, 23.924], [1.36, 2.664, 24.004], [-1.507, 2.211, 24.011], [0.095, 8.118, 23.923], [0.729, 5.408, 23.917], [-2.134, 4.949, 24.042], [-5.01, 4.493, 24.134], [-7.943, 4.009, 23.896], [-2.796, 7.651, 23.842], [-5.664, 7.215, 24.002]]}}, {"contact_face": "(100)", "contact_strains_percent": [1.1, -3.7], "area_angstrom2": 85.5, "formula": "Cd18Nb32Rh40Te42Zn21", "electron_barrier_eV": 0.5, "hole_barrier_eV": 0.98, "interface_energy_J_per_m2": 0.92, "k_mesh": [4, 2, 1], "largest_force_eV_per_angstrom": 0.088, "relaxation_settled": true, "thickest_mixed_layer_angstrom": 0.0, "contact_atoms": 72, "contact_atoms_over_3.6_angstrom_from_the_semiconductors": 41, "structure_from_the_learned_potential": {"lattice_angstrom": [[4.468, 6.376, 0.0], [-8.936, 6.376, 0.0], [4.275, -1.734, 42.74]], "species": ["Rh", "Rh", "Rh", "Rh", "Rh", "Rh", "Rh", "Rh", "Nb", "Nb", "Nb", "Nb", "Nb", "Nb", "Nb", "Nb", "Rh", "Rh", "Rh", "Rh", "Rh", "Rh", "Rh", "Rh", "Te", "Zn", "Te", "Zn", "Te", "Te", "Zn", "Te", "Te", "Te", "Cd", "Te", "Cd", "Cd", "Zn", "Te", "Zn", "Te", "Zn", "Te", "Te", "Cd", "Te", "Cd", "Te", "Cd", "Zn", "Te", "Zn", "Te", "Zn", "Te", "Te", "Cd", "Te", "Cd", "Te", "Cd", "Zn", "Te", "Zn", "Te", "Zn", "Te", "Te", "Cd", "Te", "Cd", "Te", "Cd", "Zn", "Te", "Zn", "Te", "Zn", "Te", "Te", "Cd", "Te", "Cd", "Te", "Cd", "Zn", "Te", "Zn", "Te", "Zn", "Te", "Cd", "Te", "Cd", "Cd", "Te", "Te", "Te", "Zn", "Te", "Te", "Zn", "Te", "Zn", "Rh", "Rh", "Rh", "Rh", "Rh", "Rh", "Rh", "Rh", "Nb", "Nb", "Nb", "Nb", "Nb", "Nb", "Nb", "Nb", "Rh", "Rh", "Rh", "Rh", "Rh", "Rh", "Rh", "Rh", "Nb", "Nb", "Nb", "Nb", "Nb", "Nb", "Nb", "Nb", "Rh", "Rh", "Rh", "Rh", "Rh", "Rh", "Rh", "Rh", "Nb", "Nb", "Nb", "Nb", "Nb", "Nb", "Nb", "Nb"], "cartesian_positions_angstrom": [[-4.631, 5.84, -17.506], [-4.719, 10.526, -17.638], [-2.401, 4.269, -17.356], [-6.854, 7.478, -17.639], [-2.449, 8.962, -17.468], [1.988, 5.742, -17.489], [-0.137, 2.692, -17.49], [-0.228, 7.366, -17.334], [-2.433, 11.382, -16.191], [4.32, 6.559, -16.338], [2.012, 8.24, -16.173], [-4.666, 8.212, -16.157], [-0.136, 4.975, -15.746], [-0.297, 9.882, -15.902], [2.012, 3.455, -15.907], [-2.326, 6.549, -15.797], [-4.63, 5.912, -14.725], [-4.581, 10.632, -14.834], [-0.369, 2.299, -14.669], [-2.593, 3.98, -14.514], [-6.936, 7.31, -14.849], [-2.482, 8.899, -14.599], [-0.008, 7.696, -14.481], [2.266, 6.112, -14.67], [-2.211, 11.318, -13.299], [4.434, 6.447, -13.384], [-4.933, 8.328, -13.309], [-1.13, 5.603, -13.238], [1.148, 4.076, -13.266], [-2.361, 1.899, -12.879], [-3.602, 5.237, -12.536], [-1.568, 7.958, -12.254], [-4.489, 11.493, -10.245], [-0.111, 5.007, -10.011], [-2.173, 3.138, -9.882], [-4.367, 4.917, -10.002], [-2.284, 9.776, -9.964], [2.23, 3.604, -9.596], [-4.418, 6.43, -7.78], [-2.244, 7.916, -7.848], [-8.931, 6.306, -7.867], [-6.695, 7.82, -7.847], [-0.078, 6.358, -7.783], [2.215, 7.746, -7.774], [-4.468, 4.912, -5.585], [-2.234, 9.564, -5.585], [-4.468, 11.288, -5.585], [2.234, 3.188, -5.585], [0.0, 4.912, -5.585], [-2.234, 3.188, -5.585], [-4.468, 6.376, -3.351], [-2.234, 7.841, -3.351], [-8.936, 6.376, -3.351], [-6.702, 7.841, -3.351], [0.0, 6.376, -3.351], [2.234, 7.841, -3.351], [-4.468, 4.912, -1.117], [-2.234, 9.564, -1.117], [-4.468, 11.288, -1.117], [2.234, 3.188, -1.117], [0.0, 4.912, -1.117], [-2.234, 3.188, -1.117], [-4.468, 6.376, 1.117], [-2.234, 7.841, 1.117], [-8.936, 6.376, 1.117], [-6.702, 7.841, 1.117], [0.0, 6.376, 1.117], [2.234, 7.841, 1.117], [-4.468, 4.912, 3.351], [-2.234, 9.564, 3.351], [-4.468, 11.288, 3.351], [2.234, 3.188, 3.351], [0.0, 4.912, 3.351], [-2.234, 3.188, 3.351], [-4.468, 6.376, 5.585], [-2.234, 7.841, 5.585], [-8.936, 6.376, 5.585], [-6.702, 7.841, 5.585], [0.0, 6.376, 5.585], [2.234, 7.841, 5.585], [-4.482, 4.894, 7.832], [-2.232, 9.526, 7.839], [-4.45, 11.276, 7.768], [2.246, 3.203, 7.777], [0.009, 4.922, 7.834], [-2.23, 3.194, 7.81], [0.011, -0.01, 9.955], [-6.685, 7.819, 9.998], [0.01, 6.41, 10.046], [-2.263, 7.788, 10.082], [-4.48, 6.325, 10.079], [2.255, 7.866, 10.081], [2.334, 3.541, 11.77], [-4.401, 11.467, 12.206], [-2.228, 3.35, 12.164], [-2.348, 9.56, 12.246], [0.036, 5.022, 12.327], [-4.552, 4.889, 12.36], [-1.984, 7.834, 14.725], [-0.127, 6.096, 14.902], [-4.867, 9.554, 15.218], [-7.613, 6.855, 15.236], [-4.877, 5.01, 15.078], [-2.131, 2.827, 15.168], [1.903, 4.819, 15.453], [-0.252, 9.076, 16.442], [-2.702, 5.617, 16.457], [-2.529, 10.738, 16.579], [-5.102, 7.118, 16.611], [1.678, 7.049, 16.665], [-4.939, 11.93, 16.797], [-0.291, 4.25, 16.69], [1.879, 2.596, 16.824], [-2.645, 8.122, 17.561], [-0.44, 1.676, 17.817], [-4.78, 9.605, 18.085], [-2.537, 3.254, 17.927], [-4.821, 4.878, 17.932], [-0.506, 6.564, 17.925], [-7.198, 6.533, 18.133], [1.809, 4.888, 18.276], [-0.4, 8.883, 19.307], [-2.637, 5.692, 19.318], [-2.617, 10.47, 19.42], [-4.867, 7.261, 19.427], [1.876, 7.327, 19.472], [-0.436, 4.023, 19.488], [4.068, 5.696, 19.586], [1.804, 2.47, 19.589], [-7.058, 6.449, 21.06], [-4.903, 9.687, 20.979], [-0.385, 1.68, 20.956], [1.82, 4.894, 21.089], [-2.675, 3.319, 20.884], [-0.356, 6.454, 20.789], [-4.873, 4.894, 20.882], [-2.624, 8.077, 20.664], [-4.799, 7.344, 22.327], [-2.675, 10.377, 22.327], [1.824, 2.475, 22.475], [4.078, 5.689, 22.481], [-0.42, 4.028, 22.36], [1.878, 7.312, 22.37], [-2.596, 5.737, 22.211], [-0.44, 8.816, 22.215], [-7.063, 6.455, 23.802], [-4.895, 9.689, 23.892], [-0.385, 1.683, 23.935], [1.841, 4.888, 23.882], [-2.65, 3.307, 23.71], [-0.344, 6.439, 23.611], [-4.866, 4.886, 23.62], [-2.62, 8.063, 23.714]]}, "structure_relaxed_in_r2scan": {"lattice_angstrom": [[4.468, 6.376, 0.0], [-8.936, 6.376, 0.0], [4.235, -1.701, 42.558]], "species": ["Rh", "Rh", "Rh", "Rh", "Rh", "Rh", "Rh", "Rh", "Nb", "Nb", "Nb", "Nb", "Nb", "Nb", "Nb", "Nb", "Rh", "Rh", "Rh", "Rh", "Rh", "Rh", "Rh", "Rh", "Te", "Zn", "Te", "Zn", "Te", "Te", "Zn", "Te", "Te", "Te", "Cd", "Te", "Cd", "Cd", "Zn", "Te", "Zn", "Te", "Zn", "Te", "Te", "Cd", "Te", "Cd", "Te", "Cd", "Zn", "Te", "Zn", "Te", "Zn", "Te", "Te", "Cd", "Te", "Cd", "Te", "Cd", "Zn", "Te", "Zn", "Te", "Zn", "Te", "Te", "Cd", "Te", "Cd", "Te", "Cd", "Zn", "Te", "Zn", "Te", "Zn", "Te", "Te", "Cd", "Te", "Cd", "Te", "Cd", "Zn", "Te", "Zn", "Te", "Zn", "Te", "Cd", "Te", "Cd", "Cd", "Te", "Te", "Te", "Zn", "Te", "Te", "Zn", "Te", "Zn", "Rh", "Rh", "Rh", "Rh", "Rh", "Rh", "Rh", "Rh", "Nb", "Nb", "Nb", "Nb", "Nb", "Nb", "Nb", "Nb", "Rh", "Rh", "Rh", "Rh", "Rh", "Rh", "Rh", "Rh", "Nb", "Nb", "Nb", "Nb", "Nb", "Nb", "Nb", "Nb", "Rh", "Rh", "Rh", "Rh", "Rh", "Rh", "Rh", "Rh", "Nb", "Nb", "Nb", "Nb", "Nb", "Nb", "Nb", "Nb"], "cartesian_positions_angstrom": [[-4.621, 5.763, -17.37], [-4.665, 10.523, -17.459], [-2.386, 4.203, -17.248], [-6.854, 7.389, -17.456], [-2.391, 8.956, -17.342], [2.024, 5.719, -17.368], [-0.131, 2.636, -17.359], [-0.186, 7.333, -17.241], [-2.415, 11.351, -16.014], [4.288, 6.562, -16.112], [2.029, 8.185, -15.938], [-4.619, 8.154, -16.014], [-0.178, 4.955, -15.651], [-0.204, 9.79, -15.717], [2.062, 3.405, -15.829], [-2.348, 6.544, -15.723], [-4.66, 5.818, -14.605], [-4.566, 10.591, -14.646], [-0.269, 2.399, -14.534], [-2.421, 4.131, -14.4], [-6.889, 7.338, -14.644], [-2.419, 8.915, -14.5], [-0.075, 7.442, -14.388], [2.192, 5.896, -14.56], [-2.251, 11.308, -13.127], [4.372, 6.483, -13.27], [-4.688, 8.08, -13.119], [-0.766, 5.325, -12.806], [1.537, 3.738, -13.042], [-2.39, 1.925, -12.85], [-3.384, 5.466, -12.435], [-1.554, 7.871, -12.156], [-4.489, 11.506, -10.167], [-0.162, 4.911, -10.007], [-2.279, 3.05, -9.978], [-4.356, 4.958, -9.975], [-2.254, 9.797, -10.016], [2.235, 3.523, -9.778], [-4.418, 6.436, -7.78], [-2.252, 7.944, -7.856], [-8.939, 6.332, -7.839], [-6.7, 7.85, -7.869], [-0.115, 6.376, -7.803], [2.188, 7.746, -7.778], [-4.468, 4.912, -5.585], [-2.234, 9.564, -5.585], [-4.468, 11.288, -5.585], [2.234, 3.188, -5.585], [0.0, 4.912, -5.585], [-2.234, 3.188, -5.585], [-4.468, 6.376, -3.351], [-2.234, 7.841, -3.351], [-8.936, 6.376, -3.351], [-6.702, 7.841, -3.351], [0.0, 6.376, -3.351], [2.234, 7.841, -3.351], [-4.468, 4.912, -1.117], [-2.234, 9.564, -1.117], [-4.468, 11.288, -1.117], [2.234, 3.188, -1.117], [0.0, 4.912, -1.117], [-2.234, 3.188, -1.117], [-4.468, 6.376, 1.117], [-2.234, 7.841, 1.117], [-8.936, 6.376, 1.117], [-6.702, 7.841, 1.117], [0.0, 6.376, 1.117], [2.234, 7.841, 1.117], [-4.468, 4.912, 3.351], [-2.234, 9.564, 3.351], [-4.468, 11.288, 3.351], [2.234, 3.188, 3.351], [0.0, 4.912, 3.351], [-2.234, 3.188, 3.351], [-4.468, 6.376, 5.585], [-2.234, 7.841, 5.585], [-8.936, 6.376, 5.585], [-6.702, 7.841, 5.585], [0.0, 6.376, 5.585], [2.234, 7.841, 5.585], [-4.485, 4.902, 7.834], [-2.238, 9.529, 7.854], [-4.461, 11.275, 7.755], [2.234, 3.196, 7.803], [0.002, 4.924, 7.824], [-2.238, 3.189, 7.833], [-0.007, -0.019, 9.949], [-6.709, 7.833, 10.027], [0.007, 6.411, 10.043], [-2.266, 7.796, 10.092], [-4.504, 6.343, 10.086], [2.239, 7.879, 10.102], [2.327, 3.491, 11.9], [-4.408, 11.454, 12.178], [-2.266, 3.35, 12.222], [-2.326, 9.57, 12.27], [0.02, 5.005, 12.298], [-4.562, 4.94, 12.388], [-1.98, 7.835, 14.791], [-0.134, 6.016, 14.886], [-4.979, 9.513, 15.139], [-7.526, 6.761, 15.221], [-4.856, 4.968, 15.124], [-2.162, 2.841, 15.146], [1.912, 4.795, 15.482], [-0.21, 9.034, 16.496], [-2.661, 5.557, 16.515], [-2.56, 10.589, 16.636], [-5.014, 7.144, 16.65], [1.734, 7.067, 16.653], [-4.875, 11.938, 16.788], [-0.317, 4.133, 16.694], [1.871, 2.497, 16.816], [-2.617, 8.068, 17.673], [-0.42, 1.602, 17.872], [-4.812, 9.595, 18.058], [-2.542, 3.244, 18.014], [-4.822, 4.819, 17.966], [-0.439, 6.499, 17.889], [-7.101, 6.47, 18.134], [1.836, 4.858, 18.265], [-0.402, 8.824, 19.36], [-2.607, 5.678, 19.365], [-2.62, 10.416, 19.446], [-4.831, 7.247, 19.449], [1.867, 7.278, 19.486], [-0.401, 4.036, 19.499], [4.09, 5.668, 19.575], [1.82, 2.436, 19.569], [-7.087, 6.445, 21.068], [-4.875, 9.642, 20.96], [-0.396, 1.679, 20.945], [1.85, 4.862, 21.058], [-2.652, 3.28, 20.914], [-0.38, 6.443, 20.84], [-4.869, 4.867, 20.871], [-2.624, 8.056, 20.749], [-4.831, 7.276, 22.318], [-2.644, 10.404, 22.318], [1.838, 2.467, 22.432], [4.078, 5.663, 22.432], [-0.396, 4.049, 22.346], [1.857, 7.265, 22.346], [-2.615, 5.687, 22.238], [-0.42, 8.823, 22.243], [-7.066, 6.448, 23.802], [-4.885, 9.658, 23.828], [-0.379, 1.656, 23.877], [1.837, 4.868, 23.842], [-2.629, 3.275, 23.661], [-0.365, 6.435, 23.642], [-4.866, 4.855, 23.622], [-2.625, 8.039, 23.721]]}}, {"contact_face": "(111)", "contact_strains_percent": [5.5, 2.8], "area_angstrom2": 57.0, "formula": "Cd10Nb21Rh23Te24Zn10", "electron_barrier_eV": 0.75, "hole_barrier_eV": 0.73, "interface_energy_J_per_m2": 0.9, "rough_electron_barriers_at_the_semiconductors_upper_and_lower_faces_from_the_field_in_its_middle_eV": [1.1, 0.4], "depth_of_the_deepest_atom_whose_bonding_differs_from_the_bulks_angstrom": 4.4, "k_mesh": [4, 4, 1], "largest_force_eV_per_angstrom": 0.116, "relaxation_settled": true, "thickest_mixed_layer_angstrom": 0.0, "contact_atoms": 44, "contact_atoms_over_3.6_angstrom_from_the_semiconductors": 26, "structure_from_the_learned_potential": {"lattice_angstrom": [[4.468, 6.376, 0.0], [-4.468, 6.376, 0.0], [1.956, -2.807, 37.276]], "species": ["Nb", "Nb", "Nb", "Rh", "Rh", "Rh", "Nb", "Nb", "Nb", "Rh", "Rh", "Rh", "Zn", "Te", "Te", "Te", "Te", "Cd", "Cd", "Zn", "Te", "Zn", "Te", "Te", "Cd", "Te", "Cd", "Zn", "Te", "Zn", "Te", "Te", "Cd", "Te", "Cd", "Zn", "Te", "Zn", "Te", "Te", "Cd", "Te", "Cd", "Zn", "Te", "Zn", "Te", "Te", "Cd", "Te", "Cd", "Zn", "Te", "Te", "Te", "Te", "Rh", "Rh", "Nb", "Nb", "Nb", "Rh", "Rh", "Rh", "Nb", "Nb", "Nb", "Rh", "Rh", "Rh", "Nb", "Nb", "Nb", "Rh", "Rh", "Rh", "Nb", "Nb", "Nb", "Rh", "Rh", "Rh", "Nb", "Nb", "Nb", "Rh", "Rh", "Rh"], "cartesian_positions_angstrom": [[0.292, 11.556, -15.971], [0.422, 7.414, -15.903], [0.429, 2.89, -15.936], [-1.006, 5.167, -15.073], [-1.228, 9.49, -14.969], [3.191, 7.235, -14.943], [-2.895, 6.964, -14.125], [1.6, 9.739, -14.056], [1.532, 5.132, -13.914], [-0.067, 7.323, -13.475], [-0.156, 3.033, -13.473], [0.072, 11.567, -13.148], [-1.225, 5.221, -12.5], [-2.106, 9.062, -12.429], [2.388, 7.558, -12.292], [0.162, 11.408, -10.239], [-0.106, 4.975, -9.986], [2.209, 9.496, -9.942], [2.314, 3.571, -9.679], [-4.443, 6.346, -7.86], [-2.256, 7.878, -7.825], [-0.066, 6.395, -7.76], [2.224, 7.754, -7.791], [0.0, 11.288, -5.585], [2.234, 3.188, -5.585], [0.0, 4.912, -5.585], [2.234, 9.564, -5.585], [-4.468, 6.376, -3.351], [-2.234, 7.841, -3.351], [0.0, 6.376, -3.351], [2.234, 7.841, -3.351], [0.0, 11.288, -1.117], [2.234, 3.188, -1.117], [0.0, 4.912, -1.117], [2.234, 9.564, -1.117], [-4.468, 6.376, 1.117], [-2.234, 7.841, 1.117], [0.0, 6.376, 1.117], [2.234, 7.841, 1.117], [0.0, 11.288, 3.351], [2.234, 3.188, 3.351], [0.0, 4.912, 3.351], [2.234, 9.564, 3.351], [-4.468, 6.376, 5.585], [-2.234, 7.841, 5.585], [0.0, 6.376, 5.585], [2.234, 7.841, 5.585], [0.001, 11.284, 7.722], [2.12, 3.253, 7.781], [0.01, 5.039, 7.888], [2.38, 9.612, 7.802], [-0.043, 0.463, 9.612], [-2.092, 7.65, 10.016], [2.024, 7.721, 10.172], [0.182, 10.776, 11.185], [-0.552, 4.532, 11.777], [3.404, 6.608, 12.259], [-1.172, 8.735, 12.292], [-2.686, 6.333, 12.72], [1.871, 9.066, 12.78], [2.02, 4.498, 12.849], [0.559, 2.313, 13.654], [0.582, 6.684, 13.672], [0.019, 10.868, 13.983], [-1.349, 4.516, 14.563], [3.136, 6.86, 14.735], [-1.341, 8.499, 14.74], [1.396, 8.778, 15.409], [-3.056, 6.593, 15.387], [1.687, 4.491, 15.316], [-0.244, 6.484, 16.288], [-0.278, 10.871, 16.54], [-0.263, 2.506, 16.271], [-2.124, 4.487, 17.148], [-2.08, 8.721, 17.168], [2.375, 6.644, 17.185], [0.543, 8.704, 18.1], [-3.922, 6.626, 18.041], [0.538, 4.513, 17.959], [-1.266, 6.597, 18.861], [3.156, 4.492, 18.928], [-1.231, 2.378, 18.852], [1.347, 10.812, 19.706], [1.345, 2.34, 19.585], [1.335, 6.678, 19.693], [-0.615, 8.736, 20.805], [4.089, 6.633, 20.695], [-0.323, 4.463, 20.646]]}, "structure_relaxed_in_r2scan": {"lattice_angstrom": [[4.468, 6.376, 0.0], [-4.468, 6.376, 0.0], [1.449, -2.769, 37.24]], "species": ["Nb", "Nb", "Nb", "Rh", "Rh", "Rh", "Nb", "Nb", "Nb", "Rh", "Rh", "Rh", "Zn", "Te", "Te", "Te", "Te", "Cd", "Cd", "Zn", "Te", "Zn", "Te", "Te", "Cd", "Te", "Cd", "Zn", "Te", "Zn", "Te", "Te", "Cd", "Te", "Cd", "Zn", "Te", "Zn", "Te", "Te", "Cd", "Te", "Cd", "Zn", "Te", "Zn", "Te", "Te", "Cd", "Te", "Cd", "Zn", "Te", "Te", "Te", "Te", "Rh", "Rh", "Nb", "Nb", "Nb", "Rh", "Rh", "Rh", "Nb", "Nb", "Nb", "Rh", "Rh", "Rh", "Nb", "Nb", "Nb", "Rh", "Rh", "Rh", "Nb", "Nb", "Nb", "Rh", "Rh", "Rh", "Nb", "Nb", "Nb", "Rh", "Rh", "Rh"], "cartesian_positions_angstrom": [[0.427, 11.565, -16.037], [0.508, 7.363, -15.996], [0.502, 2.976, -15.944], [-1.217, 5.165, -15.044], [-1.155, 9.493, -15.004], [3.273, 7.24, -14.958], [-2.95, 7.06, -14.166], [1.521, 9.683, -14.139], [1.537, 5.176, -14.028], [-0.086, 7.29, -13.553], [-0.165, 3.073, -13.51], [0.002, 11.567, -13.25], [-1.212, 5.229, -12.492], [-2.088, 9.145, -12.507], [2.397, 7.6, -12.374], [0.153, 11.422, -10.272], [-0.101, 4.963, -9.974], [2.194, 9.534, -9.909], [2.325, 3.561, -9.695], [-4.433, 6.323, -7.886], [-2.256, 7.882, -7.824], [-0.072, 6.39, -7.766], [2.228, 7.75, -7.794], [0.0, 11.288, -5.585], [2.234, 3.188, -5.585], [0.0, 4.912, -5.585], [2.234, 9.564, -5.585], [-4.468, 6.376, -3.351], [-2.234, 7.841, -3.351], [0.0, 6.376, -3.351], [2.234, 7.841, -3.351], [0.0, 11.288, -1.117], [2.234, 3.188, -1.117], [0.0, 4.912, -1.117], [2.234, 9.564, -1.117], [-4.468, 6.376, 1.117], [-2.234, 7.841, 1.117], [0.0, 6.376, 1.117], [2.234, 7.841, 1.117], [0.0, 11.288, 3.351], [2.234, 3.188, 3.351], [0.0, 4.912, 3.351], [2.234, 9.564, 3.351], [-4.468, 6.376, 5.585], [-2.234, 7.841, 5.585], [0.0, 6.376, 5.585], [2.234, 7.841, 5.585], [0.08, 11.241, 7.687], [2.159, 3.259, 7.81], [0.06, 5.061, 7.897], [2.473, 9.603, 7.797], [0.156, 0.353, 9.571], [-1.949, 7.717, 10.041], [2.236, 7.686, 10.142], [0.419, 10.717, 11.183], [-0.324, 4.57, 11.941], [3.704, 6.628, 12.139], [-1.112, 8.846, 12.307], [-2.559, 6.542, 12.843], [1.818, 8.757, 12.808], [2.254, 4.695, 13.072], [0.442, 2.418, 13.603], [0.305, 6.695, 13.686], [0.33, 10.89, 13.822], [-1.49, 4.445, 14.562], [3.046, 6.794, 14.702], [-1.461, 8.726, 14.821], [1.237, 8.777, 15.41], [-3.192, 6.655, 15.35], [1.23, 4.541, 15.389], [-0.546, 6.585, 16.287], [-0.586, 10.92, 16.35], [-0.543, 2.46, 16.207], [-2.413, 4.53, 17.109], [-2.441, 8.773, 17.171], [2.057, 6.664, 17.133], [0.232, 8.786, 18.007], [-4.247, 6.632, 17.939], [0.194, 4.545, 17.995], [-1.609, 6.662, 18.844], [2.861, 4.516, 18.848], [-1.571, 2.408, 18.806], [1.026, 10.884, 19.649], [1.023, 2.372, 19.658], [1.029, 6.704, 19.628], [-0.865, 8.782, 20.716], [3.718, 6.623, 20.614], [-0.719, 4.559, 20.601]]}}], "notes_on_the_results": {"notes": ["in cell 4 the two interfaces together are rich in the semiconductor's anions, as the search could choose among a face's endings and add atoms; a real contact with fewer to draw on could have another barrier", "the search could add or remove atoms at the chemical potentials given, as if from a reservoir, and the interface energy includes what that gained; had the two crystals been their only source, with pure elements left over or the alloy's proportions shifted, the same cells would give 1.37 J/m², or less if those elements reacted in turn"]}, "run_times": ["structure search with the learned potential PET-MAD, 7 runs (88 to 211 atoms): 776 to 1,466 s each on 16 vCPUs (AMD EPYC, Intel Xeon).", "r²SCAN relaxation in our DFT code, 3 runs (88 to 156 atoms): 567 to 913 s each on 16 vCPUs (AMD EPYC, Intel Xeon).", "r²SCAN single point in our DFT code (156 atoms): 499 s on 60 vCPUs (AMD EPYC).", "r²SCAN relaxation in our DFT code (204 atoms): 529 s on 60 vCPUs (AMD EPYC).", "r²SCAN single point in our DFT code, 2 runs (153 to 204 atoms): 115 to 208 s each on 60 vCPUs (AMD EPYC, Intel Xeon).", "r²SCAN single point in our DFT code (88 atoms): 335 s on 16 vCPUs (Intel Xeon)."]}